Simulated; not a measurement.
{"formula": "Sr5Al2As6", "space_group": "Pbam", "property": "refractive index and optical absorption", "method": {"name": "r²SCAN+rVV10 by independent particles, moved to HSE06's gap, without excitons, local fields, phonons or spin–orbit coupling", "program": "dft", "known_error": "In our tests on 54 crystals with direct gaps over 1.2 eV, it missed the refractive index measured below the gap by 3% on average, while Abbe numbers were about a quarter too high, and absorption near the edge was often only half the measured."}, "notes": ["Local fields, which are strong in a molecule or a molecular ion, would lower the index most along its bonds, and can halve the birefringence.", "Coordinates of k are in the reciprocal axes of the conventional cell."], "caution": "The crystal's structure or ground state is in some doubt; see the notes after the results.", "structure": {"cell": {"a": 11.975, "b": 13.699, "c": 4.267}, "sites": [["Sr", "2a", 0, 0, 0], ["Sr", "4g", 0.0879, 0.2535, 0], ["Sr", "4g", 0.1747, 0.5118, 0], ["Al", "4h", 0.1741, 0.7094, 0.5], ["As", "4g", 0.1607, 0.8096, 0], ["As", "4h", 0.0097, 0.4085, 0.5], ["As", "4h", 0.1613, 0.1005, 0.5]], "relaxed_in": "r²SCAN+rVV10", "starting_structure": "a calculated one from the Alexandria database"}, "values": {"refractive_index_at_long_wavelengths": 2.98, "electronic_permittivity": 8.88, "refractive_index_at_589_nm": 3.43, "refractive_index_at_589_nm_by_polarisation": {"along a": 3.3, "along b": 3.45, "along c": 3.55}, "birefringence_at_long_wavelengths": 0.207, "birefringence_at_589_nm": 0.258, "abbe_number": null, "onset_of_direct_absorption_at_1_per_μm_eV": 1.47, "onset_above_band_gap_eV": 0.64, "onset_of_direct_absorption_at_10_per_μm_eV": 2.2, "direct_absorption_at_589_nm_per_μm": 8.9, "efficiency_of_an_ideal_solar_cell_0.5_μm_thick_by_direct_absorption_percent": 17.4}, "ground_state": {"method": "r²SCAN+rVV10", "program": "dft", "energy_above_hull_meV_per_atom": 19, "magnetic_order": "none"}, "notes_on_the_results": {"notes": ["Every transition is moved up by 0.33 eV, which makes the least direct gap 0.83 eV, as in HSE06. That is also its band gap.", "The transition across r²SCAN+rVV10's least direct gap, at a point near k = (0, 0.45, 0), is forbidden or nearly so: its Kane energy 2|p|²/m is under 0.01 eV. The first transition at that point whose mean Kane energy is 1 eV or more lies 1.00 eV higher.", "Direct absorption that is under 1 per μm, but can still matter in a thick piece, begins at the least direct gap of 0.83 eV.", "Some polarisation reaches 1 per μm at 1.25 eV, and at 1.54 eV all of them do, a spread of 0.29 eV. By axis, it is first reached at 1.46 eV along a, 1.54 eV along b and 1.25 eV along c. In between, the strongest absorption falls back to 1.2 per μm, at 1.47 eV.", "Up to 8 eV, the mean ε₂, smoothed by 0.1 eV, has peaks of 4.9 at 2.4 eV and 13 at 3.9 eV.", "Light of 589 nm lies above the direct gap, so the index there is the real part of a complex one, which we haven't tested and which can change fast with the wavelength. The mean index doesn't rise from 656 nm to 486, where it is 3.43 and 3.26, so it has no Abbe number.", "Sunlight (AM1.5G) offers 53.0 mA/cm² above the band gap of 0.83 eV, of which a film 500 nm thick on a mirror, with no reflection at its front, absorbs 35.6. With only the radiative loss of a perfect absorber with that gap, a film's efficiency would be 17.4%.", "The onsets share the error of HSE06's gap. In our tests on 27 semiconductors to which it gave under 1 eV, HSE06 missed the measured gap by 0.2 eV on average.", "The remaining notes are on the crystal's structure and ground state.", "In r²SCAN+rVV10, a gap as narrow as this crystal's is often half the real one, or less."]}, "run_times": {"this_property": ["HSE06 single point with band energies (26 atoms, 12 k-points, bands at 5 k-points): 32 s on 32 vCPUs (AMD EPYC).", "r²SCAN+rVV10 single point with independent-particle optics (26 atoms, 60 k-points, 30-point k-mesh for the optics, 321 bands, k·p interpolation between the k-points): 71 s on 16 vCPUs (AMD EPYC).", "r²SCAN+rVV10 single point with independent-particle optics (26 atoms, 60 k-points, 1 k-point for the optics, 83 empty bands): 36 s on 16 vCPUs (AMD EPYC).", "Together these used 46 vCPU-minutes."]}}